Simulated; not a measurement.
{"formula": "Ca3Cu3Ag", "space_group": "C2/m", "property": "orbital make-up of the electronic states", "method": {"name": "r²SCAN, with Löwdin's projections of the states", "program": "our DFT code", "known_error": "In our tests on 61 crystals, our DFT code and VASP agreed within 0.05 eV on a centre and 1 point on a share nine times in ten, but another choice of orbitals often changes a share by 10 to 60% of itself, and typically moves a centre by 0.1 eV, or by 0.3 for an early metal's d and 0.7 for a metal's p."}, "notes": ["Our DFT code projects the states on free atoms' orbitals, made orthogonal by Löwdin's method, and our own script averages over energy, so counts and shares are approximate.", "A shell's centre is the mean energy of the middle 80% of its filled states, over all its element's atoms, and its marks are the means around their 10% and 90% points. Its count includes its share of the bonds, so a formally empty shell has one too.", "Energies are from the Fermi level, and states are counted down to −12 eV. A shell may have gaps between its marks, so its centre is a mean and needn't be a level. Weight in a distant band can pull a mark far out, and the centre too.", "Densities of states are of both spins, and are converged to about 5%, except beside narrow peaks and in dips. Those at the Fermi level are averaged over about 0.1 eV, so beside a steep edge they take in its tail.", "The empty d shell of Ca is projected on for the shares, and not for the counts.", "The d shell of Ca is wide enough to take in part of the neighbours' states, so its weight at the Fermi level can be too high."], "caution": "Some of these results are doubtful; see the notes after them.", "values": {"filled_shells": {"Cu 3d": {"electrons_per_atom": 9.9, "centre_eV": -2.93, "lower_mark_eV": -3.6, "upper_mark_eV": -2.3}, "Ag 4d": {"electrons_per_atom": 9.9, "centre_eV": -5.31, "lower_mark_eV": -5.7, "upper_mark_eV": -4.2}}, "states_at_the_fermi_level_per_eV_per_atom": 0.48, "mean_states_per_eV_per_atom_in_ranges_from_the_fermi_level": {"−1.5 to 0 eV": 0.36, "−0.3 to 0 eV": 0.41, "0 to 0.3 eV": 0.49, "0 to 1.5 eV": 0.7}, "shares_at_the_fermi_level_percent": {"Ca 3d": 41, "Cu 3d": 6, "Ag 4d": 1, "the rest": 52}, "states_at_the_fermi_level_per_eV_per_atom_of_its_element": {"Ca 3d": 0.46, "Cu 3d": 0.062, "Ag 4d": 0.035}}, "structure": {"cell": {"a": 10.76, "b": 4.287, "c": 14.468, "beta": 109.86}, "sites": [["Ca", "4i", 0.0317, 0, 0.3845], ["Ca", "4i", 0.1075, 0, 0.924], ["Ca", "4i", 0.2463, 0, 0.2315], ["Cu", "4i", 0.3809, 0, 0.4615], ["Cu", "4i", 0.4076, 0, 0.9231], ["Cu", "4i", 0.4574, 0, 0.7727], ["Ag", "4i", 0.2586, 0, 0.6021]], "relaxed_in": "r²SCAN", "starting_structure": "a calculated one from the Alexandria database"}, "ground_state": {"method": "r²SCAN", "program": "our DFT code", "energy_above_hull_meV_per_atom": 39, "magnetic_order": "none"}, "notes_on_the_results": {"notes": ["Within 1.5 eV of the Fermi level the density of states, per eV and atom and averaged over about 0.1 eV, is highest (0.93) at +1.25 eV. Within 1.5 eV of the Fermi level it is lowest (0.29) at −1.20 eV.", "The rest of the states lies in shells that aren't named, such as most elements' outer s, or in no orbital, as between the atoms. At the Fermi level it is so large that the named shells are a poor description. Most metals' empty p shells aren't projected on, so their neighbours' counts and shares take in part of that weight."]}, "run_times": {"this_property": ["Our DFT code, r²SCAN single point with density of states, 2 runs (14 atoms, 9×9×9 k-mesh, 17×17×17 k-mesh for the density of states): 3.4 to 4.2 min each on 16 vCPUs (AMD EPYC).", "Of these, the runs added for the analysis of the shells (methods run: r²SCAN) used 55 vCPU-minutes.", "Of these, the runs added for the analysis of the Fermi level (methods run: r²SCAN) used 67 vCPU-minutes.", "A calculation may also rest on runs that weren't added for it."]}}